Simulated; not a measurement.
{"formula": "Y2RhPd", "space_group": "P4/mmm", "property": "electric field gradients and quadrupole couplings", "method": {"name": "r²SCAN", "program": "our DFT code", "known_error": "In our tests on 74 crystals, 83 quadrupole couplings of various elements lay typically 10% from the measured ones, and within 25% four times in five, though small ones can be far off."}, "notes": ["The gradients are for atoms at rest. Vzz is the tensor's principal value of largest size. A coupling is the size of eQVzz/h, for the isotope's tabulated quadrupole moment Q (Stone, IAEA, INDC(NDS)-0833, 2021).", "The gradient at Pd is what is left of large parts that cancel. In our repeats of gradients over 0.3 × 10²¹ V/m² that passed our other checks, our DFT code's and VASP's sizes differed by over a quarter at 3 of 36 sites of Pd and 12 of 55 of Pt."], "caution": "Some of these results are doubtful; see the notes after them.", "structure": {"cell": {"a": 4.902, "c": 3.437}, "sites": [["Y", "2e", 0, 0.5, 0.5], ["Rh", "1a", 0, 0, 0], ["Pd", "1c", 0.5, 0.5, 0]], "relaxed_in": "r²SCAN", "starting_structure": "a calculated one from the Alexandria database"}, "values": {"sites": {"Y": {"Vzz_1e21_V_per_m2": -1.9, "asymmetry": 0.34}, "Rh": {"Vzz_1e21_V_per_m2": -1.77, "asymmetry": 0.0}, "Pd": {"Vzz_1e21_V_per_m2": 0.93, "asymmetry": 0.0, "Vzz_axis": "along c", "isotope": "105Pd", "quadrupole_coupling_size_MHz": 14.8, "highest_NQR_line_MHz": 4.43}}}, "ground_state": {"method": "r²SCAN", "program": "our DFT code", "energy_above_hull_meV_per_atom": 21, "magnetic_order": "none"}, "notes_on_the_results": {"notes": ["By Löwdin's projections, Pd's d orbitals hold 9.32 electrons, and dxy + dx²−y² − (dxz + dyz)/2 − dz² is 0.00, with z along the axis of Vzz. These counts move charge from anions to cations, so they compare only between sites with like neighbours, and to about 0.03 electron. A positive imbalance makes Vzz more positive, but uneven p orbitals, which aren't counted, often outweigh it.", "At Y and Rh, a coarser mesh of k-points may change the gradient by up to a quarter, or by 0.04 × 10²¹ V/m² where it is small.", "The remaining notes are on the crystal's structure and ground state.", "Another structure of this formula, one from Alexandria in space group P4/mmm too but with its atoms arranged differently, lies 7 meV per atom below the crystal."]}, "run_times": {"this_property": ["Our DFT code, r²SCAN single point with electric field gradients (4 atoms, 11,776 k-points): 10 s on 16 vCPUs (AMD EPYC).", "Our DFT code, r²SCAN single point with electric field gradients (4 atoms, 4,608 k-points): 45 s on 4 vCPUs (Intel Xeon).", "Our DFT code, r²SCAN single point (4 atoms, 2,560 k-points): 31 s on 4 vCPUs (Intel Xeon).", "Together these used 7.7 vCPU-minutes."]}}